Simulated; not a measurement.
{"formula": "Sr2La2MgTi3O12", "space_group": "P2_1/c", "property": "orbital make-up of the electronic states", "method": {"name": "r²SCAN, with Löwdin's projections of the states", "program": "our DFT code", "known_error": "In our tests on 61 crystals, our DFT code and VASP agreed within 0.05 eV on a centre and 1 point on a share nine times in ten, but another choice of orbitals often changes a share by 10 to 60% of itself, and typically moves a centre by 0.1 eV, or by 0.3 for an early metal's d and 0.7 for a metal's p."}, "notes": ["Our DFT code projects the states on free atoms' orbitals, made orthogonal by Löwdin's method, and our own script averages over energy, so counts and shares are approximate.", "A shell's centre is the mean energy of the middle 80% of its filled states, over all its element's atoms, and its marks are the means around their 10% and 90% points. Its count includes its share of the bonds, so a formally empty shell has one too.", "What a shell has below the lowest energy that is counted, as in the 2s bands of N, O and F, is left out, so its count can be short.", "Energies are from the valence-band top, and states are counted down to −12 eV. A shell may have gaps between its marks, so its centre is a mean and needn't be a level. Weight in a distant band can pull a mark far out, and the centre too.", "The shares of the highest filled and the lowest empty state are means over any states that are degenerate with them. Those within 0.3 eV can differ, since a flatter band nearby can outweigh that state.", "The rest of the states lies in shells that aren't named, such as most elements' outer s, or in no orbital, as between the atoms. Most metals' empty p shells aren't projected on, so their neighbours' counts and shares take in part of that weight.", "The empty d shell of Sr is projected on for the shares, and not for the counts.", "The d shells of Sr and La are wide enough to take in part of the neighbours' states, so their weight in the filled states can be too high.", "The f shell of La is empty in the free atom, so its count is mixed in from other states, and its weight in the filled states depends much on the projection.", "The remaining notes are on the crystal's structure and ground state.", "The gap in r²SCAN is typically 20 to 30% too narrow, by our tests."], "values": {"filled_shells": {"La 5d": {"electrons_per_atom": 1.2, "centre_eV": -2.41, "lower_mark_eV": -3.9, "upper_mark_eV": -0.8}, "La 4f": {"electrons_per_atom": 0.2, "centre_eV": -1.43, "lower_mark_eV": -3.2, "upper_mark_eV": -0.4}, "Ti 3d": {"electrons_per_atom": 2.0, "centre_eV": -3.37, "lower_mark_eV": -4.3, "upper_mark_eV": -1.7}, "O 2p": {"electrons_per_atom": 5.0, "centre_eV": -2.15, "lower_mark_eV": -4.0, "upper_mark_eV": -0.6}}, "shares_within_0.3_eV_of_the_valence_band_top_percent": {"O 2p": 92, "La 5d": 3, "La 4f": 2, "Ti 3d": 1, "the rest": 3}, "shares_within_0.3_eV_of_the_conduction_band_bottom_percent": {"Ti 3d": 93, "O 2p": 5, "Sr 4d": 2}, "shares_of_the_highest_filled_state_percent": {"O 2p": 93, "La 5d": 2, "La 4f": 2, "Ti 3d": 1, "the rest": 2}, "shares_of_the_lowest_empty_state_percent": {"Ti 3d": 96, "Sr 4d": 2, "O 2p": 1}}, "structure": {"cell": {"a": 15.638, "b": 5.559, "c": 5.557, "beta": 89.93}, "sites": [["Sr", "4e", 0.3773, 0.0004, 0.5061], ["La", "4e", 0.1178, 0.5046, 0.0288], ["Mg", "2a", 0, 0, 0], ["Ti", "2b", 0.5, 0, 0], ["Ti", "4e", 0.2507, 0.0053, 0.0186], ["O", "4e", 0.0151, 0.6968, 0.8038], ["O", "4e", 0.1314, 0.0609, 0.9896], ["O", "4e", 0.2357, 0.7423, 0.7554], ["O", "4e", 0.2648, 0.2459, 0.7437], ["O", "4e", 0.3759, 0.5432, 0.4983], ["O", "4e", 0.4899, 0.2549, 0.7551]], "relaxed_in": "r²SCAN", "starting_structure": "a calculated one from the Materials Project"}, "ground_state": {"method": "r²SCAN", "program": "our DFT code", "energy_above_hull_meV_per_atom": 21, "magnetic_order": "none"}, "run_times": {"this_property": ["Our DFT code, r²SCAN single point with density of states, 2 runs (40 atoms, 75 k-points, 400-point k-mesh for the density of states): 1.9 to 2.4 min each on 16 vCPUs.", "Of these, the runs added for the analysis of the shells (methods run: r²SCAN) used 31 vCPU-minutes.", "Of these, the runs added for the analysis of the band edges (methods run: r²SCAN) used 39 vCPU-minutes.", "A calculation may also rest on runs that weren't added for it."]}}